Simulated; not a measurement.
{"formula": "Sc3CF3", "space_group": "R-3", "property": "Bader charges", "method": {"name": "r²SCAN+rVV10, with Bader's analysis of the density", "program": "our DFT code", "known_error": "In our tests on over 100 crystals, our DFT code's and VASP's mean charges of an element differed by 0.01 e in the median, and by about 0.3 e at most, in perchlorates, where our DFT code's match a calculation with all the electrons."}, "notes": ["A Bader charge is not an oxidation state: in a salt it's usually smaller, and in an alloy it also counts how the atoms share the space.", "Our own script averages the atoms' charges, and gives any maximum of the density on a bond between two like atoms of a non-metal or metalloid to those atoms.", "Electrons between the atoms, as in an electride, count as an atom's unless the density has a maximum there."], "values": {"mean_charges_e": {"Sc": 1.72, "C": -2.33, "F": -0.84}, "mean_basin_volumes_Å3": {"Sc": 10.6, "C": 17.5, "F": 12.9}, "electrons_outside_the_atoms_per_formula_unit": 0.31}, "structure": {"cell": {"a": 5.717, "c": 19.362}, "sites": [["Sc", "18f", 0.0008, 0.3546, 0.4332], ["C", "6c", 0, 0, 0.1668], ["F", "18f", 0.0051, 0.3167, 0.6215]], "relaxed_in": "r²SCAN+rVV10", "starting_structure": "a calculated one from the Alexandria database"}, "ground_state": {"method": "r²SCAN+rVV10", "program": "our DFT code", "energy_above_hull_meV_per_atom": 40, "magnetic_order": "none"}, "notes_on_the_results": {"notes": ["The density has maxima away from the nuclei, whose 0.31 electrons per formula unit belong to no atom.", "The basins leave out 3% of the cell, where the density is under 0.001 electrons per bohr³ or belongs to no atom."]}, "run_times": {"this_property": ["Our DFT code, r²SCAN+rVV10 single point with Bader charges (14 atoms, 675 k-points): 13 s on 16 vCPUs (AMD EPYC)."]}}